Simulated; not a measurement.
{"step": "PhMe* → cyclo[C(CH2)CHCHCHCHCH]* + H*", "abbreviations": {"PhMe": "toluene, C7H8"}, "face": "Mo(110)", "about": "Part of a network of reactions for the thermal atomic layer deposition of Mo on itself. The slab was cut from the crystal at rev-vdW-DF2's lattice (a = 3.149 Å), and is 6.7 Å thick, with its lowest 50% of atoms held. In rev-vdW-DF2's tests of this slab with Cl, CO and an adatom, a finer k-mesh than the energies' moved an energy of adsorption by up to 0.03 eV (1.5%), a wider cell (where the site was the same) by 0.02 eV (0.8%), and more held layers by 0.02 eV (0.9%), where the percentages are of those energies' mean size. ", "method": "Plane-wave PAW DFT in our DFT code. rev-vdW-DF2 made the structures and vibrations, from starts that learned potentials proposed, and r²SCAN+rVV10, optB88-vdW and RPBE are single points on those structures. optB88-vdW is close kin to rev-vdW-DF2, so their agreement shows little, and RPBE has no dispersion, so it binds large fragments too weakly. A star marks what is adsorbed. Each fragment is alone in its cell on a clean face, where a film that grows is crowded and rough. Energies are electronic, with no zero-point energy unless they say so. The slab is Mo64, with its lowest 32 atoms held, in a cell of 1.12 nm² by 25 Å, with a dipole correction. Its k-mesh is 2×2 shifted for structures and 3×3 for energies, which are extrapolated from a Gaussian smearing of 0.2 eV. Each energy had a search for lower electronic states. rev-vdW-DF2's also tested for a magnet, and the other methods have spin only where it found one. Wavenumbers are with the slab held still, so by the reduced mass the stretch of a bond to one of its atoms is too low, by up to about half where that atom is much the lighter. Reactants and products are each at their lowest found, and apart, from runs that aren't among those timed here. Free molecules and solids were relaxed in rev-vdW-DF2 too, in cells and meshes of their own, and each method has one cutoff for them and the slab. Atoms count as bonded within 1.22 times the sum of their covalent radii plus 0.1 Å, and hollows of different stacking aren't told apart.", "search": "The learned potential PET-MAD began 18 scans and 40 guesses with the bonds half made, and refined the lowest, which it also tried at 24 other places. Another learned potential climbed from 32 copies of the lowest tops. DFT tried 3 of the lowest paths, and a lower one may exist. Moves between sites and conformers are taken to be faster than the step. One calculator jumped between all these structures, which is the likely cause of any warning on its trajectory's energy.", "known_errors": ["Against 15 barriers of small molecules on Ru, Rh, Ir and NiAl, derived from measurements (three are those of functionals that match molecular beams, one of them RPBE), the mean absolute error was 0.41 eV (46% of the mean size) in rev-vdW-DF2, 0.50 (55%) in r²SCAN+rVV10, 0.35 (39%) in optB88-vdW and 0.16 (18%) in RPBE. On average rev-vdW-DF2 put the 7 from the gas 0.56 eV (77%) too low, the 5 splittings on the surface 0.29 eV (31%) too low and the 3 recombinations 0.28 eV (22%) too high. In rev-vdW-DF2, 29 differences between them of over 0.2 eV (0.87 on average) were 58% off, and 86% had the right sign. So rev-vdW-DF2 missed our pass mark (0.2 eV and 25%, with differences under 50% off and 85% right in sign). RPBE met it. Trends between faces are barely tested. No measured case had a halogen, a precursor or a large ligand, or was on Mo or a silicide.", "A random 162 steps were searched again on PET-MAD alone, about three times as hard and from another seed. In rev-vdW-DF2 its top was over 0.1 eV lower (about 14% of a typical barrier) in 24, and that much higher in 11. Only 10 of the lower ones were converged saddles that lead to the products, and those were at most 0.5 eV lower.", "As a test of the program alone, VASP made r²SCAN+rVV10 single points on the same structures for 1099 steps of smaller fragments without spin. Its barriers differed from our DFT code's by a mean 0.004 eV (0.6% of their mean size), and by at most 0.03."], "outcome": "The top is a saddle that was converged on DFT's forces, with a negative curvature along its mode. DFT relaxations from its two sides gave the structures before and after it. Those could stop at 0.05 eV/Å, so either may be a shelf and no true minimum.", "top_above_the_reactants_eV": {"rev-vdW-DF2": 0.24, "r²SCAN+rVV10": 0.23, "optB88-vdW": 0.28, "RPBE": 0.33, "range": "0.10 eV, 37% of their mean size (0.05 eV without RPBE)"}, "top_above_the_free_molecule_eV": {"rev-vdW-DF2": -2.34, "r²SCAN+rVV10": -2.64, "optB88-vdW": -2.11, "RPBE": -0.48, "range": "2.16 eV, 114% of their mean size (0.53 eV without RPBE)", "signs": "agree"}, "reaction_energy_eV": {"rev-vdW-DF2": -0.77, "r²SCAN+rVV10": -0.92, "optB88-vdW": -0.66, "RPBE": -0.52, "range": "0.40 eV, 56% of their mean size (0.26 eV without RPBE)", "signs": "agree"}, "rates": {"about": "By transition-state theory, at kT/h over the highest in free energy of the top and the two sides, with no tunnelling, diffusion or count of equivalent paths. Where two fragments meet, a constant is per site, and is to be multiplied by both coverages. The adsorbate's atoms vibrate harmonically on a rigid slab, with imaginary modes and those under 50 cm⁻¹ raised to that, which understates the entropy of what is loosely bound.", "°C": [200, 300, 400], "forward": {"rev-vdW-DF2_zero_point_change_to_the_top_eV": -0.13, "rev-vdW-DF2_prefactor_over_the_top_at_300_°C_per_s": "4.6e+12", "log10_rate_constant_per_s": {"rev-vdW-DF2": [11.4, 11.7, 11.9], "r²SCAN+rVV10": [11.6, 11.8, 12.0], "optB88-vdW": [10.9, 11.3, 11.5], "RPBE": [10.4, 10.9, 11.2], "range": [1.2, 0.9, 0.8], "range_without_RPBE": [0.7, 0.5, 0.5]}}, "backward": {"rev-vdW-DF2_zero_point_change_to_the_top_eV": 0.02, "rev-vdW-DF2_prefactor_over_the_top_at_300_°C_per_s": "1.9e+13", "log10_rate_constant_per_s": {"rev-vdW-DF2": [2.2, 4.2, 5.6], "r²SCAN+rVV10": [0.7, 3.0, 4.6], "optB88-vdW": [2.9, 4.8, 6.1], "RPBE": [3.9, 5.6, 6.8], "range": [3.2, 2.6, 2.2], "range_without_RPBE": [2.2, 1.8, 1.5]}}, "from_the_gas": {"about": "Of an ideal gas that is trapped at every collision, and then either leaves or takes this step, on 15 sites a nm².", "collisions_per_site_and_s_at_10_Pa": [8400.0, 7600.0, 7100.0], "log10_chance_per_collision": {"rev-vdW-DF2": [0.0, 0.0, 0.0], "r²SCAN+rVV10": [0.0, 0.0, 0.0], "optB88-vdW": [0.0, 0.0, 0.0], "RPBE": [0.0, -0.3, -0.9], "range": [0.0, 0.3, 0.9], "range_without_RPBE": [0.0, 0.0, 0.0]}}}, "in_rev-vdW-DF2": {"apart": {"PhMe*": "C to 1 Mo (×3); C to 2 Mo (×2); C to 3 Mo", "cyclo[C(CH2)CHCHCHCHCH]*": "C to 3 Mo (×2); C to 1 Mo (×3); C to 2 Mo (×2)", "H*": "H to 3 Mo"}, "along_the_path": {"before": {"eV_against_the_top_on_the_structures_mesh": -0.12, "parting_C1–H3_Å": 1.18, "bonded": "C to 1 Mo (×5); H to 1 Mo; C to 2 Mo (×2)"}, "top": {"eV_against_the_top_on_the_structures_mesh": 0.0, "parting_C1–H3_Å": 1.47, "bonded": "C to 1 Mo (×5); H to 1 Mo; C to 2 Mo (×2)"}, "after": {"eV_against_the_top_on_the_structures_mesh": -0.5, "parting_C1–H3_Å": 2.35, "bonded": "C to 1 Mo (×5); H to 3 Mo; C to 2 Mo (×2)"}}, "at_the_top": {"bonds_to_the_slab_Å": {"C1–Mo(s)": [2.41], "H3–Mo(s)": [1.84], "C5–Mo(s)": [2.49], "C6–Mo(s)": [2.26], "C8–Mo(s)": [2.52, 2.65], "C10–Mo(s)": [2.2], "C12–Mo(s)": [2.52, 2.65], "C14–Mo(s)": [2.26]}, "own_bonds_Å": {"C1–C5": 1.46, "C5–C6": 1.46, "C6–C8": 1.44, "C8–C10": 1.45, "C10–C12": 1.45, "C5–C14": 1.46, "C12–C14": 1.44}, "bader_charge_e": -1.06, "bader_charges_e": {"C1": -0.13, "C5": -0.13, "C6": -0.18, "C8": -0.17, "C10": -0.19, "C12": -0.17, "C14": -0.18}, "work_function_eV": {"clean": 4.84, "with_it": 3.98}, "d_band_centre_of_the_bonded_atoms_when_clean_eV": -0.21, "largest_move_of_a_slab_atom_Å": 0.14, "wavenumbers_cm-1": "908i 91 121 126 226 247 256 287 341 416 462 479 533 553 601 660 687 715 760 833 849 858 895 958 962 1062 1079 1098 1110 1184 1246 1316 1331 1359 1366 1402 1411 1655 2992 3009 3011 3052 3053 3062 3064", "structure_Å": "C1 0.00 0.00 2.51; H2 0.23 0.96 2.99; H3 -0.87 0.60 1.49; H4 -0.82 -0.53 3.00; C5 1.17 -0.82 2.23; C6 1.04 -2.28 2.28; H7 0.14 -2.70 2.73; C8 2.22 -3.09 2.25; H9 2.13 -4.14 2.57; C10 3.55 -2.51 2.32; H11 4.35 -3.07 2.80; C12 3.66 -1.06 2.24; H13 4.61 -0.62 2.57; C14 2.50 -0.22 2.28; H15 2.59 0.77 2.73; Mo(s) 0.11 -0.08 0.10; Mo(s) 1.03 -2.68 0.06; Mo(s) 3.77 -2.66 0.14; Mo(s) 2.88 -0.07 0.06"}}, "notes": ["No barrier was sought between the gas and its adsorbed state."], "run_times": ["a search for a fragment's poses with the learned potential PET-MAD (79 atoms): 188 s on 16 vCPUs (AMD EPYC).", "a search for a step's saddles with the learned potential PET-MAD (79 atoms): 820 s on 16 vCPUs (Intel Xeon).", "rev-vdW-DF2 search for a saddle and its ends in our DFT code, with the learned potential PET-MAD choosing the steps (79 atoms): 1,171 s on 16 vCPUs (AMD EPYC).", "rev-vdW-DF2 relaxation of a slab in our DFT code (64 atoms): 29 s on 16 vCPUs (AMD EPYC).", "rev-vdW-DF2 single point on a slab in our DFT code, with a search for lower electronic states, 3 runs (64 to 79 atoms): 20 to 562 s each on 16 vCPUs (AMD EPYC).", "r²SCAN+rVV10 single point on a slab in our DFT code, with a search for lower electronic states, 2 runs (64 to 79 atoms): 166 to 256 s each on 16 vCPUs (AMD EPYC).", "optB88-vdW single point on a slab in our DFT code, with a search for lower electronic states, 2 runs (64 to 79 atoms): 41 to 96 s each on 16 vCPUs (AMD EPYC).", "RPBE single point on a slab in our DFT code, with a search for lower electronic states, 2 runs (64 to 79 atoms): 45 to 87 s each on 16 vCPUs (AMD EPYC).", "searches for saddles and their ends with a learned potential, and not DFT (79 atoms): 20 s on one shared H100.", "rev-vdW-DF2 force constants of an adsorbate by finite differences in our DFT code, 3 runs (79 atoms): 709 to 899 s each on 16 vCPUs (AMD EPYC)."]}